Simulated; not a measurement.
{"formula": "BiTaO4", "space_group": "Pnna", "property": "the band gap in the modified Becke–Johnson potential, a semilocal stand-in for a hybrid", "method": {"name": "the mBJ potential, starting from the crystal as relaxed in r²SCAN", "program": "VASP 6.6.1", "run_in": "mBJ", "in_general": "Tran and Blaha's potential (2009) is made for gaps. It is self-consistent on the ground state's structure and magnetic order, without spin–orbit coupling. In our tests against measured gaps, it erred by 0.2 eV without bias for 29 common s–p semiconductors, where r²SCAN was 0.55 too low. mBJ averaged 0.7 too low for wide-gap insulators, 0.4 for empty d shells and 1.3 for copper(I). Open d shells can be far off. VASP gives the potential and its levels, and our own scripts find the band edges.", "caveats": ["The authors of mBJ fitted its two parameters to the measured band gaps of 23 solids, and this crystal may have been among them."]}, "structure": {"cell": {"a": 5.66, "b": 11.8, "c": 4.984}, "sites": [["Bi", "4c", 0.25, 0, 0.2209], ["Ta", "4d", 0.6363, 0.25, 0.25], ["O", "8e", 0.0848, 0.0977, 0.9123], ["O", "8e", 0.1435, 0.6959, 0.0059]], "relaxed_in": "r²SCAN", "starting_structure": "a measured one from the Crystallography Open Database"}, "values": {"band_gap_in_mBJ_in_eV": 4.35, "excess_of_the_least_direct_gap_over_the_band_gap_in_mBJ_in_eV": 0}, "notes_on_the_results": {"notes": ["Band gap in mBJ, by VASP, on the structure that r²SCAN gave: 4.35 eV, direct, at Γ.", "The potential's strength c, which follows from the cell's mean of |∇ρ|/ρ, is 1.40. Becke and Johnson's own potential has c = 1.", "Band gap in r²SCAN itself, by our DFT code in the ground state: 3.54 eV, indirect, from Γ to a point near k = (0.19, 0, 0). Here k is in the reciprocal axes of the conventional cell."]}, "run_times": {"this_calculation": ["VASP, mBJ ground state and band-edge search (24 atoms, 24 k-points): 6.5 min on 16 vCPUs (Intel Xeon)."]}}